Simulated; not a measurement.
{"formula": "Ta3Au", "space_group": "Pm-3n", "property": "surface energy and work function", "of": {"face": "(1 0 0)", "terminations": ["Ta, with Ta2Au at 1.30 Å beneath it as cut", "Ta2Au, with Ta at 1.30 Å beneath it as cut"]}, "method": {"name": "r²SCAN on a slab", "program": "dft", "known_error": "In our r²SCAN tests on four faces of Fe and Ni, work functions were 0.25 to 1.0 eV too low, and Fe's mean surface energy matched measurement; other magnets' are untested."}, "notes": ["The slab was started in the crystal's magnetic order, and no other was tried at the face.", "The surface stress is rough: in our test on one face of a metal, it went from 0.8 to 1.9 N/m with the mesh and the thickness.", "The cut breaks 33.2 Ta–Ta (2.61 to 3.19 Å) and 22.1 Ta–Au (2.91 Å) bonds per nm², for the two new faces together.", "The slab's two sides differ, so its energy and stress are their means, and any pair of numbers is in the order of the terminations.", "The slab is bare and stoichiometric. A learned potential (PET-OMat) chose its cut and starting positions, from which r²SCAN relaxed it, with its middle held. A reconstruction may have been missed, and no other thickness was tried.", "The values leave out spin–orbit coupling."], "caution": "The crystal's structure or ground state is in some doubt; see the notes after the results.", "structure": {"cell": {"a": 5.21}, "sites": [["Ta", "6c", 0.25, 0, 0.5], ["Au", "2a", 0, 0, 0]], "relaxed_in": "r²SCAN", "starting_structure": "a measured one from the Crystallography Open Database", "slab": {"atoms": 16, "thickness_A": 10.4, "surface_cell": {"a": 5.21, "b": 5.21, "gamma": 90.0}}}, "values": {"mean_surface_energy_J_per_m2": 2.57, "work_function_eV": [3.87, 4.72], "mean_tensile_surface_stress_averaged_over_directions_N_per_m": 3.0, "outer_atoms_move_out_from_slab_middle_A": [{"Ta": -0.13}, {"Ta": -0.18, "Au": -0.04}]}, "ground_state": {"method": "r²SCAN", "program": "dft", "energy_above_hull_meV_per_atom": 54, "magnetic_order": "ferromagnetic", "kind_of_order_is_decided_in_this_method": false}, "notes_on_the_results": {"notes": ["Another cut of this face gives 2.6 J/m².", "The remaining notes are on the crystal's structure and ground state.", "The magnetic order is undecided, since the lowest states are too close to rank with confidence. DFT often gives a metal weak moments that the real one lacks, so this one's may not be real."]}, "run_times": {"this_property": ["The learned potential PET-OMat, first guess at the structure, which DFT may not use (8 atoms): 9 s on 4 vCPUs (Intel Xeon).", "The learned potential PET-OMat, screening and relaxations of candidate slabs, 4 runs (at most 96 atoms): from 36 s (1 face) to 2.4 min (8 faces) on 16 vCPUs, summing to 4.3 min.", "r²SCAN relaxation in a fixed cell, 10 runs (spin-polarised, cell with vacuum): from 3.2 min (16 atoms, 49 k-points, 5 steps) to 21 min (32 atoms, 25 k-points, 6 steps) on 16 vCPUs, summing to 2.0 h.", "r²SCAN single point, 9 runs: from 58 s (24 atoms, 88 k-points, cell with vacuum) to 6.9 min (32 atoms, 64 k-points, spin-polarised, cell with vacuum) on 16 vCPUs (AMD EPYC), summing to 22 min.", "r²SCAN single point, 6 runs (8 atoms): from 48 s (1,584 k-points) to 5.5 min (1,584 k-points, spin-polarised) on 4 vCPUs (AMD EPYC), summing to 16 min.", "Together these used 40 vCPU-hours.", "These runs were for 5 cuts of its faces together."]}}